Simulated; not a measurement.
{"formula": "Cs2CuHgCl6", "space_group": "I4/mmm", "property": "refractive index and optical absorption", "method": {"name": "r²SCAN+rVV10 by independent particles, moved to HSE06's gap, without excitons, local fields, phonons or spin–orbit coupling", "program": "dft", "known_error": "We have no test on magnets, and in our tests on 54 other crystals with direct gaps over 1.2 eV, it missed the refractive index measured below the gap by 3% on average."}, "notes": ["The onsets share the error of HSE06's gap. In our tests on 44 magnetic insulators of 3d metals, HSE06 missed the measured gap, mostly an edge of absorption, by 0.7 eV on average, and was usually too wide.", "The remaining notes are on the crystal's structure and ground state.", "Without a U, the gap in r²SCAN+rVV10 of a compound with moments on an open d shell can be several times too narrow.", "r²SCAN+rVV10 can choose the wrong magnetic order, or give one to a crystal that really has none."], "caution": "Some of these results are doubtful; see the notes after them.", "values": {"refractive_index_at_long_wavelengths": 1.95, "electronic_permittivity": 3.8, "refractive_index_at_589_nm": 2.15, "refractive_index_at_589_nm_by_polarisation": {"across c": 2.21, "along c": 2.01}, "birefringence_at_long_wavelengths": 0.062, "birefringence_at_589_nm": 0.212, "abbe_number": null, "onset_of_direct_absorption_at_1_per_μm_eV": 2.33, "onset_above_band_gap_eV": 0.03, "onset_of_direct_absorption_at_10_per_μm_eV": 2.4, "direct_absorption_at_589_nm_per_μm": 0, "efficiency_of_an_ideal_solar_cell_0.5_μm_thick_by_direct_absorption_percent": 13.1}, "structure": {"cell": {"a": 7.306, "c": 10.446}, "sites": [["Cs", "4d", 0, 0.5, 0.25], ["Cu", "2a", 0, 0, 0], ["Hg", "2b", 0, 0, 0.5], ["Cl", "4e", 0, 0, 0.2728], ["Cl", "8h", 0.2212, 0.2212, 0]], "relaxed_in": "r²SCAN+rVV10", "starting_structure": "a calculated one, made by putting other elements into a structure from the Materials Project or the Crystallography Open Database and relaxing it with the learned potential PET-OMat"}, "ground_state": {"method": "r²SCAN+rVV10", "program": "dft", "energy_above_hull_meV_per_atom": 0, "magnetic_order": "antiferromagnetic"}, "notes_on_the_results": {"notes": ["Every transition is moved up by 1.38 eV, which makes the least direct gap 2.33 eV, as in HSE06. The band gap in HSE06 is 2.30 eV, and without phonons nothing is absorbed between the two.", "The transition across r²SCAN+rVV10's least direct gap is weak: its Kane energy 2|p|²/m is 0.16 eV, as a mean over polarisations (0.17 across c and 0.13 along c). No transition at that point up to 3.0 eV higher has a mean Kane energy of 1 eV. But absorption is strong just above that gap, so the transition across the least direct gap doesn't describe the edge.", "The polarisations' onsets lie close together: their spread, from where one reaches 1 per μm to where all do, is 0.03 eV.", "Up to 9 eV, the mean ε₂, smoothed by 0.1 eV, has peaks of 1.9 at 2.5 eV, 2.8 at 3.5 eV, 2.2 at 5.2 eV and 2.8 at 8.3 eV.", "The mean index doesn't rise from 656 nm to 486, where it is 2.08 and 2.06, so it has no Abbe number.", "Sunlight (AM1.5G) offers 9.0 mA/cm² above the band gap of 2.30 eV, of which a film 500 nm thick on a mirror, with no reflection at its front, absorbs 7.1. With only the radiative loss of a perfect absorber with that gap, a film's efficiency would be 13.1%. That is as uncertain as the absorption near the edge.", "The shift exceeds the gap that it corrects, so the strength of the absorption near the edge is uncertain. Where that absorption is strong, the index is uncertain too, even at long wavelengths. In a magnet one shift for all transitions is crude, and those within an ion's own shell, which colour many such crystals, are missing. If p, d or f levels of Hg form a band edge, spin–orbit coupling mixes them, which can brighten a weak or forbidden transition, though not one that parity forbids.", "The order of its spins splits polarisations that the given structure makes alike, so the spread of the onsets is unsure, and the birefringence may owe something to that order."]}, "run_times": {"this_property": ["HSE06 single point with band energies (20 atoms, 15 k-points, bands at 9 k-points, spin-polarised): 2.6 min on 16 vCPUs (Intel Xeon).", "r²SCAN+rVV10 single point with independent-particle optics (20 atoms, 108 k-points, 198 bands, k·p interpolation between the k-points, spin-polarised): 2.2 min on 16 vCPUs (Intel Xeon).", "r²SCAN+rVV10 single point with independent-particle optics (20 atoms, 108 k-points, 1 k-point for the optics, 31 empty bands, spin-polarised): 93 s on 16 vCPUs (Intel Xeon).", "Together these used 1.7 vCPU-hours."]}}